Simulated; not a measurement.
{"formula": "SrMgGa3", "space_group": "I-4m2", "property": "surface energy and work function", "of": {"face": "(0 0 1)", "terminations": ["Sr, with Ga at 1.27 Å beneath it as cut", "Ga, with MgGa at 1.59 Å beneath it as cut"]}, "method": {"name": "r²SCAN on a slab", "program": "dft", "known_error": "In our r²SCAN tests, work functions were 0.2 eV too low on average and up to 0.7 (37 faces of 16 crystals), and five elements' mean surface energies within 21% of measurement; compounds' are untested."}, "notes": ["The surface stress is rough: in our test on one face of a metal, it went from 0.8 to 1.9 N/m with the mesh and the thickness.", "The cut breaks 31.3 Sr–Ga (3.35 to 3.60 Å), 10.4 Sr–Mg (3.60 Å) and 5.2 Ga–Ga (2.54 Å) bonds per nm², for the two new faces together.", "The slab's two sides differ, so its energy and stress are their means, and any pair of numbers is in the order of the terminations.", "The slab is bare and stoichiometric. A learned potential (PET-OMat) chose its cut and starting positions, from which r²SCAN relaxed it, with its middle held. A reconstruction may have been missed, and no other thickness was tried."], "values": {"mean_surface_energy_J_per_m2": 1.09, "work_function_eV": [2.38, 4.42], "mean_tensile_surface_stress_averaged_over_directions_N_per_m": 0.3, "outer_atoms_move_out_from_slab_middle_A": [{"Sr": -0.18}, {"Ga": -0.07}]}, "structure": {"cell": {"a": 4.38, "c": 11.451}, "sites": [["Sr", "2a", 0, 0, 0], ["Mg", "2c", 0, 0.5, 0.25], ["Ga", "2d", 0, 0.5, 0.75], ["Ga", "4e", 0, 0, 0.3892]], "relaxed_in": "r²SCAN", "starting_structure": "a calculated one from the Open Quantum Materials Database", "slab": {"atoms": 15, "thickness_A": 17.2, "surface_cell": {"a": 4.38, "b": 4.38, "gamma": 90.0}}}, "ground_state": {"method": "r²SCAN", "program": "dft", "energy_above_hull_meV_per_atom": 0, "magnetic_order": "none"}, "notes_on_the_results": {"notes": ["Another cut of this face gives 1.05 J/m²."]}, "run_times": {"this_property": ["The learned potential PET-OMat, first guess at the structure, which DFT may not use (5 atoms): 13 s on 4 vCPUs (AMD EPYC).", "The learned potential PET-OMat, screening and relaxations of candidate slabs, 3 runs (at most 112 atoms): from 24 s (1 face) to 2.8 min (12 faces) on 16 vCPUs (AMD EPYC), summing to 3.7 min.", "r²SCAN relaxation in a fixed cell, 5 runs (cell with vacuum): from 20 s (20 atoms, 81 k-points, 4 steps) to 2.1 min (40 atoms, 27 k-points, 6 steps) on 16 vCPUs, summing to 5.8 min.", "r²SCAN single point, 7 runs: from 37 s (10 atoms, 972 k-points) to 2.4 min (40 atoms, 65 k-points, cell with vacuum) on 16 vCPUs (Intel Xeon), summing to 9.2 min.", "r²SCAN single point, 3 runs (5 atoms): from 58 s (2,028 k-points) to 3.2 min (1,944 k-points) on 4 vCPUs (Intel Xeon), summing to 6.7 min.", "Together these used 5.5 vCPU-hours.", "These runs were for 5 cuts of its faces together."]}}